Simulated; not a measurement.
{"title": "Cl* + H* → HCl(g), at neighbouring atoms of two dimers in one row (Si–Cl and Si–H) on Si(001)-2×1, with one Ge atom just under the site", "sort": "recombinative desorption", "process": "epitaxy on Si from the vapour, or its doping, pretreatment or contamination", "equation": "Cl* + H* → HCl(g)", "surface": "Si(001)-2×1, with one Ge atom just under the site: rows of dimers, eight to a cell. It is clean but for the reacting site. The site is neighbouring atoms of two dimers in one row (Si and Si), of which the first bears Cl and the second H. In the equation, * marks a group on the surface.", "series": [{"series": "recombinative desorption, as a guest atom changes (reaction: Cl* + H* → HCl(g); crystal: Si; face: (001)-2×1; cover of the other sites: none; at neighbouring atoms of two dimers in one row (Si–Cl and Si–H))", "what_changes": "a guest atom", "here": "with one Ge atom just under the site"}, {"series": "recombinative desorption, as the reaction changes (crystal: Si; face: (001)-2×1; cover of the other sites: none; site: neighbouring atoms of two dimers in one row; a guest atom: with one Ge atom just under the site)", "what_changes": "the reaction", "here": "Cl* + H* → HCl(g), at neighbouring atoms of two dimers in one row (Si–Cl and Si–H)"}, {"series": "recombinative desorption, as the site changes (reaction: Cl* + H* → HCl(g); crystal: Si; face: (001)-2×1; cover of the other sites: none; a guest atom: with one Ge atom just under the site)", "what_changes": "the site", "here": "at neighbouring atoms of two dimers in one row (Si–Cl and Si–H)"}, {"series": "recombinative desorption, as the cover of the other sites changes (reaction: Cl* + H* → HCl(g); crystal: Si; face: (001)-2×1; a guest atom: with one Ge atom just under the site; at neighbouring atoms of two dimers in one row (Si–Cl and Si–H))", "what_changes": "the cover of the other sites", "here": "none"}], "method": {"slab": "The slab has 7 atomic layers, and was built at the bulk's r²SCAN+rVV10 lattice constants. Its lowest two layers are held, as is the underside's ending of H. The top's reconstruction and cover were chosen, and weren't tested against others. For this record DFT relaxed all but the 64 held atoms of the slab's 146 (GeSi₁₁₁H₃₃Cl), in a periodic cell of 15.37 by 15.37 Å at 90° (2.36 nm²) that is 22.5 Å high.", "dft": "Plane-wave PAW DFT in our DFT code, with a cutoff of 510 eV (around which the plane waves fade out), the single k-point (0.25, 0.25), Gaussian smearing of 0.02 eV and a dipole correction. Each gas is one molecule in a box, at the same cutoff. Structures were converged on r²SCAN+rVV10's own forces, to 0.03 eV/Å unless a doubt says otherwise, by our optimiser, in which a learned potential only chooses the next point. Each energy is then a single point with a search for lower electronic states, magnetic ones included. The values in HSE06-D3(BJ), rev-vdW-DF2 and RPBE are such single points on r²SCAN+rVV10's structures, and not those methods' own minima or saddles. RPBE has no dispersion term, so can put a state that dispersion binds, as it does a large adsorbed molecule, far too high.", "search": "Paths were searched with the potential PET-MAD (PET-MAD-S 1.6, learned from r²SCAN without spin), with D3(BJ) added. From 1 choice of reacting atoms it relaxed 80 poses with the bonds half made, tried to climb from 1 of them to saddles, and drove the bonds from 10 other starts, and found 10 paths, repeats included. One of the lowest paths was then tried in DFT. A lower path, or another reaction altogether, may exist.", "zero_point_terms": "They are harmonic, from the vibrations of 9 atoms at and around the reacting bonds, with all the others held. Each is for r²SCAN+rVV10's own states, and needn't suit a method whose value is between others."}, "known_errors": ["This sort of step missed our check against measurements. Against 6 measured barriers to the desorption of H₂ from Si, Ge and diamond, and of HCl and HBr from Ge, with zero-point terms added and the lowest of our mechanisms for each, r²SCAN+rVV10 was off by 0.33 eV on average (15% of their mean size), and too high in 4. On the same structures the error was 0.34 eV (15%) in HSE06-D3(BJ), 0.43 eV (19%) in rev-vdW-DF2, 0.49 eV (21%) in RPBE. Of 8 differences over 0.3 eV between those cases, r²SCAN+rVV10 had the right sign in 8, and was off by 0.63 eV (39%) on average. Most of the references rest on desorption peaks with an assumed prefactor, and are uncertain by about 15%. The largest misses, on diamond, are each for one mechanism. ", "In 94 random steps of this kind, a second search with two to four times the tries found a path more than 0.1 eV lower, or one with no barrier, in 6, where barriers averaged 1.0 eV. Six slower ones hadn't ended, and neither search can find a mechanism that wasn't among its routes.", "On our structures, mostly of non-metals, VASP's single points repeated 133 of r²SCAN+rVV10's barriers to 0.008 eV on average (1% of their mean size), and 159 reaction energies to 0.012 eV (1%). A finer k-mesh moved such values by under 0.01 eV on average (under 1%), and by 0.17 eV at most.", "Energies are electronic ones, extrapolated to no smearing, with no zero-point, thermal or entropy terms and no spin–orbit coupling. They hold for this slab and coverage, and the slab's size wasn't varied for this case."], "reacting_bonds": {"site_and_mechanism": "the two groups join and leave", "bonds_to_form": ["Cl146–H145"], "bonds_to_break": ["Si15–H145"], "bonds_free_to_break_or_stay": ["Si11–Cl146"]}, "outcome": "No saddle was found. The atoms were dragged into the product's bonding, and fell out of it when they were let go. So as far as it was followed, the step needs only the rise to the products apart. The rest of the way to the gas wasn't calculated.", "values": [{"quantity": "rise with no saddle", "definition": "The energy of the products apart less that of the surface before the step. r²SCAN+rVV10 found no saddle on the way. The other methods didn't test for one.", "eV": {"r²SCAN+rVV10": 2.82, "HSE06-D3(BJ)": 2.68, "rev-vdW-DF2": 2.35, "RPBE": 2.03}, "agreement": "The slab's 3 methods with dispersion span 0.47 eV, or 17% of r²SCAN+rVV10's value.", "zero_point_term_to_add_eV": {"r²SCAN+rVV10": -0.08}}, {"quantity": "reaction energy", "definition": "The energy of the products apart less that of the surface before the step. It's negative where the step releases energy. The surface after is the lowest of 3 relaxed forms.", "eV": {"r²SCAN+rVV10": 2.82, "HSE06-D3(BJ)": 2.68, "rev-vdW-DF2": 2.35, "RPBE": 2.03}, "agreement": "The slab's 3 methods with dispersion agree on the sign, and span 0.47 eV, or 17% of r²SCAN+rVV10's value. RPBE, without dispersion, has the same sign as r²SCAN+rVV10.", "zero_point_term_to_add_eV": {"r²SCAN+rVV10": -0.08}}], "notes": ["HSE06-D3(BJ)'s values are less sure, since the program warned of the surface before the step and the surface after the step (dispersion reference change)."], "states": {"about": "All of these are r²SCAN+rVV10's, unless a key names another method. An atom's number is its place in the cell, and a bonded neighbour is any atom within about 1.3 times the sum of the covalent radii, which at a saddle can be a mere contact. Energies count from the surface before the step, with any arriving gas far away. Stiff vibrations are the harmonic ones above 1300 cm⁻¹, of the atoms around the reacting bonds alone. Bader's charges are left out where their basins were doubtful, and on a slab with covalent bonds between like atoms, where their signs can mislead. Löwdin's are on another scale, and are too positive by the electrons that their orbitals miss, as their mean shows. Atoms' moments are Hirshfeld's. A slab's gap and edges are those of the whole thin slab at its k-points, surface states and underside included, so they aren't the material's own. Those points omit Γ, so they can overstate even the slab's gap, and serve only to compare states. Where a molecule has no bound empty level, its LUMO is a state of its box. The dipole is the whole cell's, and is positive where its positive end is on top.", "in_order": [{"state": "the surface before the step", "is": "a minimum", "energy_eV": 0.0, "lengths_Å": {"Cl146–H145": 3.84, "Si15–H145": 1.49, "Si11–Cl146": 2.08}, "stiff_vibrations_per_cm": [2172], "bonded_neighbours_Å": {"Si11": "Cl146 2.08, Si27 2.35, Si12 2.39, Ge23 2.39", "Si15": "H145 1.49, Si27 2.35, Si31 2.36, Si16 2.40", "H145": "Si15 1.49", "Cl146": "Si11 2.08"}, "loewdin_charges_e": {"Si11": 0.42, "Si15": 0.17, "H145": -0.03, "Cl146": -0.23, "mean of all atoms": 0.04}, "moments_muB": {"cell": 0.0, "Si16": 0.56, "Si12": -0.56}, "gap_eV": {"r²SCAN+rVV10": 0.61, "HSE06-D3(BJ)": 0.98}, "band_edges_from_the_vacuum_eV": {"r²SCAN+rVV10": {"highest_filled": -5.34, "lowest_empty": -4.73}, "HSE06-D3(BJ)": {"highest_filled": -5.51, "lowest_empty": -4.53}}, "dipole_e_Å": -0.35}, {"state": "the path's start", "is": "a minimum", "energy_eV": 0.0, "lengths_Å": {"Cl146–H145": 3.84, "Si15–H145": 1.49, "Si11–Cl146": 2.08}}, {"state": "the path's end", "is": "no minimum, but the point to which the atoms were dragged", "energy_eV": 2.19, "lengths_Å": {"Cl146–H145": 1.69, "Si15–H145": 2.08, "Si11–Cl146": 2.18}}, {"state": "the surface after the step", "is": "a minimum", "bonded_neighbours_Å": {"Si11": "Si12 2.35, Si27 2.39, Ge23 2.44", "Si15": "Si27 2.33, Si31 2.33, Si16 2.34"}, "loewdin_charges_e": {"Si11": -0.09, "Si15": 0.24, "mean of all atoms": 0.04}, "gap_eV": {"r²SCAN+rVV10": 0.59, "HSE06-D3(BJ)": 0.97}, "band_edges_from_the_vacuum_eV": {"r²SCAN+rVV10": {"highest_filled": -5.35, "lowest_empty": -4.76}, "HSE06-D3(BJ)": {"highest_filled": -5.51, "lowest_empty": -4.54}}, "dipole_e_Å": -0.33}, {"state": "the leaving gas", "is": "a molecule of HCl", "lengths_Å": {"Cl146–H145": 1.28}, "stiff_vibrations_per_cm": [2975], "bonded_neighbours_Å": {"H145": "Cl146 1.28", "Cl146": "H145 1.28"}, "loewdin_charges_e": {"H145": 0.28, "Cl146": -0.19, "mean of all atoms": 0.05}, "homo_lumo_gap_eV": {"r²SCAN+rVV10": 7.77, "HSE06-D3(BJ)": 8.29}}]}, "structures": {"about": "Positions in Å of the reacting groups and the atoms that hold them, with the vacuum along +z. The slab is periodic in its plane, so two bonded atoms may be printed a cell apart. The minima and saddles are r²SCAN+rVV10's.", "the path's start": "Si11 8.45 7.73 14.99; Si12 10.84 7.67 14.92; Si15 8.37 11.55 14.99; Si16 10.77 11.53 14.93; Ge23 7.76 5.78 13.78; Si27 7.78 9.63 13.77; Si31 7.81 13.51 13.80; H145 7.86 11.53 16.39; Cl146 7.70 7.73 16.92", "the surface after the step": "Si11 8.34 7.73 15.31; Si12 10.55 7.70 14.54; Si15 8.69 11.54 14.53; Si16 10.91 11.54 15.27; Ge23 7.76 5.87 13.84; Si27 7.80 9.51 13.81; Si31 7.80 13.56 13.80"}, "run_times": ["relaxations with the learned potential PET-MAD and D3(BJ) (146 atoms): 59 s on 8 vCPUs (AMD EPYC).", "r²SCAN+rVV10 relaxation in our DFT code, with the learned potential PET-MAD choosing the steps, 10 runs (144 to 146 atoms): 79 to 483 s each on 16 vCPUs (AMD EPYC).", "r²SCAN+rVV10 single point in our DFT code, with a search for lower electronic states, 12 runs (144 to 146 atoms): 135 to 392 s each on 16 vCPUs (AMD EPYC).", "search for the step's paths with the learned potential PET-MAD and D3(BJ) (146 atoms): 1,076 s on 16 vCPUs (AMD EPYC).", "r²SCAN+rVV10 search for saddles and their ends in our DFT code, with the learned potential PET-MAD choosing the steps (146 atoms): 4,268 s on 16 vCPUs (AMD EPYC).", "r²SCAN+rVV10 relaxation of a molecule in our DFT code, with the learned potential PET-MAD choosing the steps (2 atoms): 20 s on 8 vCPUs (AMD EPYC).", "r²SCAN+rVV10 single point of a molecule in our DFT code, with a search for lower electronic states (2 atoms): 20 s on 8 vCPUs (AMD EPYC).", "rev-vdW-DF2 single point of a molecule in our DFT code, with a search for lower electronic states (2 atoms): 19 s on 8 vCPUs (AMD EPYC).", "RPBE single point of a molecule in our DFT code, with a search for lower electronic states (2 atoms): 10 s on 8 vCPUs (AMD EPYC).", "HSE06-D3(BJ) single point of a molecule in our DFT code, with a search for lower electronic states (2 atoms): 19 s on 8 vCPUs (AMD EPYC).", "rev-vdW-DF2 single point in our DFT code, with a search for lower electronic states, 2 runs (144 to 146 atoms): 86 to 137 s each on 16 vCPUs (AMD EPYC).", "RPBE single point in our DFT code, with a search for lower electronic states, 2 runs (144 to 146 atoms): 57 to 134 s each on 16 vCPUs (AMD EPYC).", "HSE06-D3(BJ) single point in our DFT code, with a search for lower electronic states, 2 runs (144 to 146 atoms): 23 to 27 s each on one H200.", "r²SCAN+rVV10 force constants by finite differences in our DFT code, 2 runs (144 to 146 atoms): 474 to 2,113 s each on 16 vCPUs (AMD EPYC).", "r²SCAN+rVV10 force constants by finite differences in our DFT code (2 atoms): 34 s on 8 vCPUs (AMD EPYC)."]}